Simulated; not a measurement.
{"formula": "AmB4O8", "space_group": "C2/c", "property": "magnetic ground state among collinear orders", "method": {"name": "r²SCAN", "program": "dft", "known_error": "On compounds of Ce, Yb and the actinides in our tests, it told rightly whether a magnet has a net moment or is an antiferromagnet in 29 of 41, and gave moments to 30 of 43 that have no magnetic order."}, "notes": ["The moments are spins alone, and a site's is that within a sphere whose radius is about 0.4 of its atom's shortest bond.", "A label such as O1 counts that element's sites, in the structure's order.", "The values with spin–orbit coupling rest on a further run, with no atom moved and the spins started along c. All the others leave it out.", "Nearly all the compounds of Am from which the hull is built are copies of like elements' compounds, so a missing competing phase is likelier than usual.", "A partly filled 5f shell has several states in r²SCAN, and a calculation can end in one that is up to 0.1 eV per atom above the lowest, with another gap and another ranking of the magnetic orders. In our tests against measurement, r²SCAN bound trivalent americium too weakly, by about 0.8 eV for each Am atom, and tetravalent by 0.4. So it can make americium divalent where it really isn't.", "The moments on americium are the spins alone, without the orbital moment, which opposes the spin and is usually as large or larger. The real moments on americium, and their order, may be quite different, or they may vanish.", "r²SCAN puts the filled 5f levels of americium too high and the empty ones too low, so the real gap may be much wider than r²SCAN's, as it was by 1.5 to 2 eV in our tests of three dioxides.", "The ground state's two gaps alone don't show whether spin–orbit coupling has inverted the bands.", "With spin–orbit coupling a gap in r²SCAN is usually too narrow, unless the bands are inverted, so it needn't be nearer the real one than the gap without."], "caution": "Some of these results are doubtful; see the notes after them.", "values": {"magnetic_order": "ferromagnetic", "kind_of_order_is_decided_in_this_method": false, "net_moment_μB_per_formula_unit": 5.0, "magnetisation_T": 0.52, "site_moments_μB": {"Am": 4.84, "O1": -0.09}, "with_spin_orbit": {"sizes_of_spin_moments_μB": {"Am": 4.64}, "net_spin_moment_μB_per_formula_unit": 4.86}, "without_it_on_the_same_k_points": {"sizes_of_spin_moments_μB": {"Am": 4.84}, "net_spin_moment_μB_per_formula_unit": 5.0}, "list_of_orders": [{"order": "parallel spins", "energy_meV_per_magnetic_atom": 0}, {"order": "spins opposed in none of the Am–Am pairs at 3.85 Å, none at 4.23 Å and all at 7.30 Å", "energy_meV_per_magnetic_atom": 0.7}, {"order": "spins opposed in none of the Am–Am pairs at 3.85 Å, all at 4.23 Å and half at 7.30 Å", "energy_meV_per_magnetic_atom": 7.3}, {"order": "spins opposed in 1/4 of the Am–Am pairs at 3.85 Å, all at 4.23 Å and 1/4 at 7.30 Å", "energy_meV_per_magnetic_atom": 13.0}, {"order": "spins opposed in all of the Am–Am pairs at 3.85 Å, all at 4.23 Å and half at 7.30 Å", "energy_meV_per_magnetic_atom": 29}]}, "structure": {"cell": {"a": 15.791, "b": 4.232, "c": 7.263, "beta": 113.63}, "sites": [["Am", "4e", 0, 0.1501, 0.25], ["B", "8f", 0.1404, 0.3096, 0.9984], ["B", "8f", 0.1947, 0.2004, 0.7053], ["O", "8f", 0.0518, 0.2232, 1.0011], ["O", "8f", 0.1317, 0.1959, 0.8039], ["O", "8f", 0.1538, 0.3542, 0.5138], ["O", "8f", 0.2167, 0.1409, 0.1691]], "relaxed_in": "r²SCAN", "starting_structure": "a guess, made by putting other elements into another crystal's structure, with its cell estimated from like compounds, by learned potentials and a fit to DFT's volumes"}, "ground_state": {"method": "r²SCAN", "program": "dft", "energy_above_hull_meV_per_atom": 16}, "notes_on_the_results": {"notes": ["By their coarse meshes of k-points, the list's energies can be several meV off.", "The magnetic order is undecided, since the lowest states are too close to rank with confidence. One of them has opposed spins and no net moment, and the values are for another.", "This is the lowest state found from ten collinear starts. The list's distances and energies, per Am, are from rougher runs with fewer k-points, on the structure relaxed from parallel spins. With the full k-points, and relaxed only where that promised a gain, the best other state lies 0.7 meV per Am higher. The gap depends on the order: in r²SCAN and on the same k-points, another state, with opposed spins and no net moment, has a gap that is 0.06 eV wider. The list leaves out further states, from +17.4 up."]}}